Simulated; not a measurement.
{"series": "Al0.67Sc0.33N with 1 X on cation sites and 1 C on anion sites, in a cell of 48 formula units, stress-free", "what_changes": "the element X", "about": "These values are gathered from the members' own records, and the series may have further members that aren't given here. A pair of members is compared in the methods that have both. The methods disagree on it if two put it in opposite orders, each by more than any stated margin, and it's otherwise too close to tell if one is within that margin. Signs are counted likewise. A percentage is null where the mean size is within the margin. Agreement between methods doesn't show that they're right.", "quantities": [{"quantity": "the rock salt phase's energy over the wurtzite phase's, in meV per formula unit", "methods_and_checks": ["DFT, from structures that the learned potential PET-MAD proposed. Each semilocal functional has its own relaxations, and any other method is a single point on those of r²SCAN+rVV10. Rock salt's cations are always quasi-random. The nearest checks against measurements follow, for r²SCAN+rVV10. The dopant's share past which rock salt is lower than wurtzite, against where it first appears in films: 33% off on 4 values (mark 25%). This missed our marks. It's 49% against 35 to 40% in AlScN, 37% against 58% in ZnMgO, and 19% against 30% in AlCrN."], "members": [{"member": "Si", "r²SCAN+rVV10": 128.8, "r²SCAN": 173.9, "PBEsol": 49.3, "LDA": 27.1, "HSE06": 135.5}, {"member": "Ti", "r²SCAN+rVV10": 93.3, "r²SCAN": 138.8, "PBEsol": 18.3, "LDA": -4.7, "HSE06": 101.6}, {"member": "Hf", "r²SCAN+rVV10": 96.7, "r²SCAN": 141.9, "PBEsol": 23.3, "LDA": 1.5, "HSE06": 105.0}], "agreement": {"margin": 2.0, "all methods": {"on_each_member's_sign": {"agree": 1, "disagree": 1, "too_close_to_tell": 1}, "on_each_pair's_order": {"agree": 3, "disagree": 0}}, "r²SCAN against r²SCAN+rVV10": {"on_each_member's_sign": {"agree": 3, "disagree": 0}, "on_each_pair's_order": {"agree": 3, "disagree": 0}, "mean_difference": 45.3, "mean_absolute_difference_as_percent_of_the_mean_size": 42.6, "mean_absolute_difference_in_changes_between_members_as_percent_of_their_mean_size": 1.1}, "PBEsol against r²SCAN+rVV10": {"on_each_member's_sign": {"agree": 3, "disagree": 0}, "on_each_pair's_order": {"agree": 3, "disagree": 0}, "mean_difference": -76.0, "mean_absolute_difference_as_percent_of_the_mean_size": 71.5, "mean_absolute_difference_in_changes_between_members_as_percent_of_their_mean_size": 17.2}, "LDA against r²SCAN+rVV10": {"on_each_member's_sign": {"agree": 1, "disagree": 1, "too_close_to_tell": 1}, "on_each_pair's_order": {"agree": 3, "disagree": 0}, "mean_difference": -98.3, "mean_absolute_difference_as_percent_of_the_mean_size": 92.5, "mean_absolute_difference_in_changes_between_members_as_percent_of_their_mean_size": 18.3}, "HSE06 against r²SCAN+rVV10": {"on_each_member's_sign": {"agree": 3, "disagree": 0}, "on_each_pair's_order": {"agree": 3, "disagree": 0}, "mean_difference": 7.77, "mean_absolute_difference_as_percent_of_the_mean_size": 7.3, "mean_absolute_difference_in_changes_between_members_as_percent_of_their_mean_size": 4.5}}}, {"quantity": "the wurtzite phase's gap, in eV", "methods_and_checks": ["DFT, from structures that the learned potential PET-MAD proposed. Each semilocal functional has its own relaxations, and any other method is a single point on those of r²SCAN+rVV10. The gap counts a defect's level. The nearest checks against measurements follow. The HSE06 gap, against AlScN, AlBN, AlYN and ZnMgO films: 12% off on 13 values (mark 10%); the changes are 39% off; 7 of 8 go the right way. This missed our marks."], "members": [{"member": "Si", "r²SCAN+rVV10": 2.88, "r²SCAN": 2.91, "PBEsol": 2.46, "LDA": 2.41, "HSE06": 3.68}, {"member": "Ti", "r²SCAN+rVV10": 3.14, "r²SCAN": 3.16, "PBEsol": 2.75, "LDA": 2.71, "HSE06": 3.92}, {"member": "Hf", "r²SCAN+rVV10": 3.07, "r²SCAN": 3.08, "PBEsol": 2.68, "LDA": 2.61, "HSE06": 3.84}], "agreement": {"margin": 0.03, "all methods": {"on_each_member's_sign": {"agree": 3, "disagree": 0}, "on_each_pair's_order": {"agree": 3, "disagree": 0}}, "r²SCAN against r²SCAN+rVV10": {"on_each_member's_sign": {"agree": 3, "disagree": 0}, "on_each_pair's_order": {"agree": 3, "disagree": 0}, "mean_difference": 0.02, "mean_absolute_difference_as_percent_of_the_mean_size": 0.7, "mean_absolute_difference_in_changes_between_members_as_percent_of_their_mean_size": 7.7}, "PBEsol against r²SCAN+rVV10": {"on_each_member's_sign": {"agree": 3, "disagree": 0}, "on_each_pair's_order": {"agree": 3, "disagree": 0}, "mean_difference": -0.4, "mean_absolute_difference_as_percent_of_the_mean_size": 13.2, "mean_absolute_difference_in_changes_between_members_as_percent_of_their_mean_size": 11.5}, "LDA against r²SCAN+rVV10": {"on_each_member's_sign": {"agree": 3, "disagree": 0}, "on_each_pair's_order": {"agree": 3, "disagree": 0}, "mean_difference": -0.453, "mean_absolute_difference_as_percent_of_the_mean_size": 15.0, "mean_absolute_difference_in_changes_between_members_as_percent_of_their_mean_size": 15.4}, "HSE06 against r²SCAN+rVV10": {"on_each_member's_sign": {"agree": 3, "disagree": 0}, "on_each_pair's_order": {"agree": 3, "disagree": 0}, "mean_difference": 0.783, "mean_absolute_difference_as_percent_of_the_mean_size": 25.9, "mean_absolute_difference_in_changes_between_members_as_percent_of_their_mean_size": 11.5}}}, {"quantity": "the barrier to uniform reversal by the layered hexagonal structure, in meV per formula unit", "methods_and_checks": ["DFT, from structures that the learned potential PET-MAD proposed. Each semilocal functional has its own relaxations, and any other method is a single point on those of r²SCAN+rVV10. A barrier is its top over the starting state, so it leaves out the larger climb from any lower structure on the way. Barriers have no measured values. The nearest checks against measurements follow, for r²SCAN+rVV10. The steepest slope of a uniform reversal's energy against its polarisation, in stress-free cells, against alloy films' coercive fields: 4.0 times as large on 9 values (mark 50%). This missed our marks. In clamped AlScN it's 6 times. Films switch by nuclei and moving walls. That slope's relative changes, against those of coercive fields: the changes are 39% off; 12 of 14 go the right way. This met our marks."], "members": [{"member": "Si", "r²SCAN+rVV10": 93.8, "r²SCAN": 103.5, "PBEsol": 61.8, "LDA": 55.0, "HSE06": 92.3}, {"member": "Ti", "r²SCAN+rVV10": 75.8, "r²SCAN": 85.1, "PBEsol": 46.8, "LDA": 39.9, "HSE06": 74.9}, {"member": "Hf", "r²SCAN+rVV10": 79.4, "r²SCAN": 88.7, "PBEsol": 49.6, "LDA": 43.4, "HSE06": 78.2}], "agreement": {"margin": 2.0, "all methods": {"on_each_member's_sign": {"agree": 3, "disagree": 0}, "on_each_pair's_order": {"agree": 3, "disagree": 0}}, "r²SCAN against r²SCAN+rVV10": {"on_each_member's_sign": {"agree": 3, "disagree": 0}, "on_each_pair's_order": {"agree": 3, "disagree": 0}, "mean_difference": 9.43, "mean_absolute_difference_as_percent_of_the_mean_size": 11.4, "mean_absolute_difference_in_changes_between_members_as_percent_of_their_mean_size": 2.2}, "PBEsol against r²SCAN+rVV10": {"on_each_member's_sign": {"agree": 3, "disagree": 0}, "on_each_pair's_order": {"agree": 3, "disagree": 0}, "mean_difference": -30.3, "mean_absolute_difference_as_percent_of_the_mean_size": 36.5, "mean_absolute_difference_in_changes_between_members_as_percent_of_their_mean_size": 16.7}, "LDA against r²SCAN+rVV10": {"on_each_member's_sign": {"agree": 3, "disagree": 0}, "on_each_pair's_order": {"agree": 3, "disagree": 0}, "mean_difference": -36.9, "mean_absolute_difference_as_percent_of_the_mean_size": 44.5, "mean_absolute_difference_in_changes_between_members_as_percent_of_their_mean_size": 16.1}, "HSE06 against r²SCAN+rVV10": {"on_each_member's_sign": {"agree": 3, "disagree": 0}, "on_each_pair's_order": {"agree": 3, "disagree": 0}, "mean_difference": -1.2, "mean_absolute_difference_as_percent_of_the_mean_size": 1.4, "mean_absolute_difference_in_changes_between_members_as_percent_of_their_mean_size": 3.3}}}, {"quantity": "the barrier on the lowest free path found, in meV per formula unit", "methods_and_checks": ["DFT, from structures that the learned potential PET-MAD proposed. Each semilocal functional has its own relaxations, and any other method is a single point on those of r²SCAN+rVV10. A barrier is its top over the starting state, so it leaves out the larger climb from any lower structure on the way. On a free path the rows of atoms needn't reverse in step, so its barrier depends on the cell's size. The main method is r²SCAN+rVV10. The other methods have only the saddle that is highest in the main one. Barriers have no measured values. The nearest checks against measurements follow, for r²SCAN+rVV10. The steepest slope of a uniform reversal's energy against its polarisation, in stress-free cells, against alloy films' coercive fields: 4.0 times as large on 9 values (mark 50%). This missed our marks. In clamped AlScN it's 6 times. Films switch by nuclei and moving walls. That slope's relative changes, against those of coercive fields: the changes are 39% off; 12 of 14 go the right way. This met our marks."], "members": [{"member": "Si", "r²SCAN+rVV10": 58.7, "r²SCAN": 56.1, "PBEsol": 56.3, "LDA": 57.5, "HSE06": 54.5}, {"member": "Ti", "note": "Its own record lists a doubt. In LDA no saddle was found near the free path's top, so it has no value there.", "r²SCAN+rVV10": 60.1, "r²SCAN": 57.7, "HSE06": 56.1}, {"member": "Hf", "note": "Its own record lists a doubt. In PBEsol and LDA no saddle was found near the free path's top, so it has no value there.", "r²SCAN+rVV10": 65.3, "r²SCAN": 64.7, "HSE06": 62.6}]}, {"quantity": "the polarisation that reverses by the layered hexagonal structure, in μC/cm²", "methods_and_checks": ["DFT, from structures that the learned potential PET-MAD proposed. Each semilocal functional has its own relaxations, and any other method is a single point on those of r²SCAN+rVV10. The nearest checks against measurements follow, for r²SCAN+rVV10. The polarisation, against the remanent one of AlScN, AlBN, AlYN, AlGdN, GaScN and ZnMgO films: 7% off on 15 values (mark 10%); the changes are 37% off; 6 of 6 go the right way. This met our marks."], "members": [{"member": "Si", "r²SCAN+rVV10": 109.7, "r²SCAN": 110.5, "PBEsol": 107.7, "LDA": 107.9}, {"member": "Ti", "r²SCAN+rVV10": 108.1, "r²SCAN": 109.2, "PBEsol": 105.6, "LDA": 105.5}, {"member": "Hf", "r²SCAN+rVV10": 104.9, "r²SCAN": 106.2, "PBEsol": 102.0, "LDA": 101.6}], "agreement": {"margin": 0.3, "all methods": {"on_each_member's_sign": {"agree": 3, "disagree": 0}, "on_each_pair's_order": {"agree": 3, "disagree": 0}}, "r²SCAN against r²SCAN+rVV10": {"on_each_member's_sign": {"agree": 3, "disagree": 0}, "on_each_pair's_order": {"agree": 3, "disagree": 0}, "mean_difference": 1.07, "mean_absolute_difference_as_percent_of_the_mean_size": 1.0, "mean_absolute_difference_in_changes_between_members_as_percent_of_their_mean_size": 10.4}, "PBEsol against r²SCAN+rVV10": {"on_each_member's_sign": {"agree": 3, "disagree": 0}, "on_each_pair's_order": {"agree": 3, "disagree": 0}, "mean_difference": -2.47, "mean_absolute_difference_as_percent_of_the_mean_size": 2.3, "mean_absolute_difference_in_changes_between_members_as_percent_of_their_mean_size": 18.8}, "LDA against r²SCAN+rVV10": {"on_each_member's_sign": {"agree": 3, "disagree": 0}, "on_each_pair's_order": {"agree": 3, "disagree": 0}, "mean_difference": -2.57, "mean_absolute_difference_as_percent_of_the_mean_size": 2.4, "mean_absolute_difference_in_changes_between_members_as_percent_of_their_mean_size": 31.3}}}]}